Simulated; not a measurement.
{"formula": "WS2", "space_group": "R3m", "property": "point defect", "of": {"defect": "Tb on W's site"}, "method": {"name": "r²SCAN+rVV10 supercell at one k-point, searched from several starting structures in PBEsol, corrected for its size, and set against HSE06's band edges, with the 4f electrons of Tb held in the core, as many as Tb³⁺ has", "program": "VASP 6.6.1, with our DFT code for the band edges and the permittivity, and pydefect 0.10.1 for the correction", "known_error": "This sort of defect wasn't checked systematically, but donors' levels deeper than 0.1 eV were 0.4 eV from measured ones on average, and anion vacancies' 0.6 eV; any level at which the 4f shell of Tb gains or loses an electron is missing, and so is any charge that needs one; formation energies were 0.5 eV off for Schottky and Frenkel pairs, nearly all in halides, and a like calculation of neutral oxygen vacancies was 0.8 eV off."}, "notes": ["Charges from +1 to −1 were calculated, in a supercell of 48 atoms whose images lie 9.6 Å apart. There, at one mean-value k-point, away from Γ, VASP relaxed nine defect structures with PBEsol, and then, with r²SCAN+rVV10, the best at each charge that the defect held. A relaxation stops, often at its first step in the second functional, once it is predicted to gain under 4 meV more in the first or 8 meV in the second, and that gain is counted. One that runs out of steps may have up to 50 meV left. The size correction (after Kumagai and Oba) uses a static permittivity of 5.5 to 13.4 by axis.", "The 4f electrons of Tb are held in the core, so any band edge, level or trapping that they would bring is left out.", "The remaining notes are on the crystal's structure and ground state.", "The gap in r²SCAN+rVV10 is typically 20 to 30% too narrow, by our tests.", "With spin–orbit coupling a gap in r²SCAN+rVV10 is usually too narrow, so it needn't be nearer the real one than the gap without."], "caution": "Some of these results are doubtful; see the notes after them.", "structure": {"cell": {"a": 3.172, "c": 18.714}, "sites": [["W", "3a", 0, 0, 0], ["S", "3a", 0, 0, 0.2499], ["S", "3a", 0, 0, 0.4168]], "relaxed_in": "r²SCAN+rVV10", "starting_structure": "a measured one from the Crystallography Open Database"}, "values": {"host_band_gap_eV": 1.61, "stable_charges": [0, -1], "further_charges_may_be_stable": true, "transition_levels": [{"charges": "0/-1", "above_valence_band_eV": null, "below_conduction_band_eV": null}], "formation_energy_with_fermi_level_at_valence_band_top_eV": {"0": null, "-1": 4.27}, "formation_energy_with_fermi_level_in_mid_gap_eV": null, "growth_for_these_energies": {"favours_the_defect": "most", "chemical_potentials_from_elements_at_0_K_eV": {"Tb": -5.89, "W": -2.45}, "in_equilibrium_with": ["solid TbS₂ from the Materials Project"]}}, "ground_state": {"method": "r²SCAN+rVV10", "program": "our DFT code", "energy_above_hull_meV_per_atom": 0, "magnetic_order": "none"}, "notes_on_the_results": {"notes": ["Aligned by the mean electrostatic potential, HSE06's valence-band top lies 0.23 eV below r²SCAN+rVV10's, and its conduction-band bottom 0.20 eV above r²SCAN+rVV10's, whose gap is 1.18 eV with the supercell's settings. These values leave out spin–orbit coupling, which narrows the ground state's gap by 0.13 eV. Unless it is said below, a deep level stays put while those edges move, so its depth changes by that edge's shift.", "The level (0/−1) isn't settled: at a charge of 0, not every starting structure settled in the search for a distortion that traps its hole. It isn't known whether the defect can turn positive.", "At a charge of −1, it has 6 S at 2.60 Å, where W had 6 S at 2.41 Å.", "These further numbers aren't settled. By r²SCAN+rVV10's own states, at +1, 0 and −1, (0/−1) lies 0.20 eV inside the valence band. A carrier in a wide orbital is counted from its band edge there, and moves with it from r²SCAN to HSE06. The energy of so spread a hole depends on the cell. At its one k-point, the perfect crystal's highest filled level lies 0.55 eV below the valence-band top.", "These numbers aren't settled, and are only for information. With the Fermi level at the valence-band top, the formation energy came out at 4.18 eV or less at a charge of 0. A bound isn't a run's energy, but that of the next charge with a weakly bound carrier added. In mid-gap the formation energy came out at 3.47 eV.", "With the Fermi level at the valence-band top, the formation energy is 5.11 eV at a charge of +1. By these runs that charge is never stable, and in a larger cell the defect may not keep it.", "No charge more negative than −1 was calculated, though it may reach one, so a level may be missing, and the formation energy too high. This Tb has three valence electrons fewer than the W that it replaces, so the defect could take electrons as far as a charge of −3, and may well have further acceptor levels. Only the nearest neighbours are listed, so longer bonds may be left out."]}, "run_times": {"this_property": ["Our DFT code, r²SCAN single point, 2 runs (3 atoms): 2 s (196 k-points) and 3 s (722 k-points) on 4 vCPUs (AMD EPYC).", "Our DFT code, r²SCAN single point with band energies, 3 runs (3 atoms): from 3 s (196 k-points, bands at 37 k-points) to 4 s (196 k-points, bands at 151 k-points) on 4 vCPUs (AMD EPYC), summing to 10 s.", "Our DFT code, HSE06 single point with band energies (3 atoms, 432 k-points, bands at 2 k-points): 15 s on 16 vCPUs (AMD EPYC).", "Our DFT code, r²SCAN DFPT Γ-point phonons, permittivity and Born charges with their ground state (3 atoms, 338 k-points, further k-points of its own for the field's response): 11 s on 4 vCPUs (AMD EPYC).", "pydefect, finite-size charge corrections, 8 runs: 2 s each on 4 vCPUs (AMD EPYC), summing to 16 s.", "Its runs, timed or not, include those on the perfect crystal, and any on an element, but not those behind its hull of competing phases."]}}